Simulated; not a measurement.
{"formula": "PdAuBi4", "space_group": "I4/mcm", "property": "Bader charges", "method": {"name": "r²SCAN+rVV10, with Bader's analysis of the density", "program": "our DFT code", "known_error": "In our tests on over 100 crystals, our DFT code's and VASP's mean charges of an element differed by 0.01 e in the median, and by about 0.3 e at most, in perchlorates, where our DFT code's match a calculation with all the electrons."}, "notes": ["A Bader charge is not an oxidation state: in a salt it's usually smaller, and in an alloy it also counts how the atoms share the space.", "Our own script averages the atoms' charges, and gives any maximum of the density on a bond between two like atoms of a non-metal or metalloid to those atoms.", "Electrons between the atoms, as in an electride, count as an atom's unless the density has a maximum there.", "The values leave out spin–orbit coupling."], "values": {"mean_charges_e": {"Pd": -0.41, "Au": -0.58, "Bi": 0.25}, "mean_basin_volumes_Å3": {"Pd": 19.5, "Au": 23.7, "Bi": 27.4}}, "structure": {"cell": {"a": 6.95, "c": 12.638}, "sites": [["Pd", "4a", 0, 0, 0.25], ["Au", "4c", 0, 0, 0], ["Bi", "16l", 0.1633, 0.6633, 0.1304]], "relaxed_in": "r²SCAN+rVV10", "starting_structure": "a calculated one from the Alexandria database"}, "ground_state": {"method": "r²SCAN+rVV10", "program": "our DFT code", "energy_above_hull_meV_per_atom": 82, "magnetic_order": "none"}, "notes_on_the_results": {"notes": ["The remaining notes are on the crystal's structure and ground state.", "Another structure of this formula, one from Alexandria in space group P2_1/c, lies 64 meV per atom below the crystal."]}, "run_times": {"this_property": ["Our DFT code, r²SCAN+rVV10 single point with Bader charges (12 atoms, 288 k-points): 82 s on 4 vCPUs (Intel Xeon)."]}}